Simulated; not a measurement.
{"formula": "Sc4Sb3", "space_group": "C2/m", "property": "Mössbauer parameters", "of": {"nucleus": "121Sb"}, "method": {"name": "r²SCAN", "program": "dft", "known_error": "In our tests its isomer shifts missed 16 measured ones by 0.5 mm/s on average, and its quadrupole couplings missed 83 measured ones of various elements, three of them Sb's, by 10% in the median."}, "notes": ["The parameters are for atoms at rest. Velocities are for the γ ray of 37.13 keV. The coupling is eQVzz, for the ground level's tabulated quadrupole moment Q of −543 mb (Stone, IAEA, INDC(NDS)-0833, 2021). A site's number counts its element's sites in the structure's order.", "The hyperfine field rests on the calculated magnetic order, leaves out its orbital and dipolar parts, and isn't given as a value. At Sb in Pd₂MnSb it was 15% too large (Phys. Rev. C 13, OSTI 7362589).", "The isomer shift is against InSb, from the density at the nucleus by a straight line that is fitted to the measured shifts of 16 sites. In our tests that line put InSb itself at +0.47 mm/s, and not at zero. How well it ranks similar crystals hasn't been tested.", "Spin–orbit coupling is left out, which can move the gradients at and beside Sb. In our tests it moved some heavy elements' by next to nothing, and Bi's in Bi₂Se₃ by over half.", "The gradients are those of the magnetic state, whose order, uneven filling of the orbitals or slight distortion can give a site a gradient or an asymmetry that the structure's symmetry forbids."], "caution": "The crystal's structure or ground state is in some doubt; see the notes after the results.", "structure": {"cell": {"a": 15.733, "b": 4.146, "c": 10.959, "beta": 101.72}, "sites": [["Sc", "2a", 0, 0, 0], ["Sc", "2c", 0, 0, 0.5], ["Sc", "4i", 0.2221, 0, 0.1574], ["Sc", "4i", 0.3451, 0, 0.5507], ["Sc", "4i", 0.4362, 0, 0.2741], ["Sb", "4i", 0.0687, 0, 0.2725], ["Sb", "4i", 0.1845, 0, 0.6539], ["Sb", "4i", 0.365, 0, 0.0141]], "relaxed_in": "r²SCAN", "starting_structure": "a calculated one from the Open Quantum Materials Database"}, "values": {"sites": {"Sb1": {"isomer_shift_mm_per_s": 1.55, "quadrupole_coupling_mm_per_s": 0.3, "Vzz_1e21_V_per_m2": -0.69, "asymmetry": 0.65, "Vzz_axis": "at 14° to its shortest bond (to Sc)", "contact_hyperfine_field_T": null}, "Sb2": {"isomer_shift_mm_per_s": 1.75, "quadrupole_coupling_mm_per_s": 0.81, "Vzz_1e21_V_per_m2": -1.86, "asymmetry": 0.79, "Vzz_axis": "at 19° to its shortest bond (to Sc)", "contact_hyperfine_field_T": null}, "Sb3": {"isomer_shift_mm_per_s": 1.36, "quadrupole_coupling_mm_per_s": 1.89, "Vzz_1e21_V_per_m2": -4.3, "asymmetry": 0.77, "Vzz_axis": "towards a neighbouring Sc", "contact_hyperfine_field_T": null}}, "mean_isomer_shift_mm_per_s": 1.55}, "ground_state": {"method": "r²SCAN", "program": "dft", "energy_above_hull_meV_per_atom": 11, "magnetic_order": "ferromagnetic", "kind_of_order_is_decided_in_this_method": false}, "notes_on_the_results": {"notes": ["At Sb1 the calculation gives a contact hyperfine field of −6.8 T, counted as positive along the crystal's net spin moment.", "At Sb2 the calculation gives a contact hyperfine field of −10.3 T, counted as positive along the crystal's net spin moment.", "At Sb3 the calculation gives a contact hyperfine field of −5.3 T, counted as positive along the crystal's net spin moment.", "By Löwdin's projections, Sb1's valence shell holds 1.58 s and 4.11 p electrons, of which the p orbital along the axis of Vzz holds 1.36 electrons, and the two across it 1.37 each on average; Sb2's valence shell holds 1.59 s and 4.14 p electrons, of which the p orbital along the axis of Vzz holds 1.39 electrons, and the two across it 1.37 each on average; Sb3's valence shell holds 1.61 s and 4.10 p electrons, of which the p orbital along the axis of Vzz holds 1.39 electrons, and the two across it 1.35 each on average. These counts move charge from anions to cations, so they compare only between sites with like neighbours, and to about 0.03 electron. In our tests an imbalance of under 0.2 electron followed the gradient poorly. In a few test crystals an s electron was worth about −19 mm/s of shift, and a p electron +1.", "The remaining notes are on the crystal's structure and ground state.", "The magnetic order is undecided, since the lowest states are too close to rank with confidence. DFT often gives a metal weak moments that the real one lacks, so this one's may not be real."]}, "run_times": {"this_property": ["r²SCAN single point with electric field gradients, 2 runs (14 atoms, spin-polarised): 2.5 min (288 k-points) and 3.4 min (576 k-points) on 16 vCPUs (Intel Xeon).", "r²SCAN single point (14 atoms, 288 k-points, spin-polarised): 2.3 min on 16 vCPUs (Intel Xeon).", "Together these used 2.2 vCPU-hours."]}}